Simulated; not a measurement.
{"formula": "Rb3PaU2As6", "space_group": "C2/m", "property": "band gap", "method": {"name": "HSE06, without phonons or spin–orbit coupling", "program": "dft", "known_error": "We have no test on such magnets, and in our tests on four magnetic dioxides of actinides HSE06 missed the measured gap by 0.3 eV on average."}, "notes": ["Spin–orbit coupling, which is left out, splits a partly filled f shell, and may change this gap markedly.", "Coordinates of k are in the reciprocal axes of the conventional cell.", "The remaining notes are on the crystal's structure and ground state.", "Few compounds of Pa have been made, so a missing competing phase is likelier than usual.", "A partly filled 5f shell has several states in r²SCAN, and a calculation can end in one that is up to 0.1 eV per atom above the lowest, with another gap and another ranking of the magnetic orders.", "The ground state's moments on uranium are the spins alone, without the orbital moments that spin–orbit coupling brings. The real moments on uranium, and their order, may be quite different, or they may vanish.", "r²SCAN+rVV10 can choose the wrong magnetic order, or give one to a crystal that really has none."], "structure": {"cell": {"a": 7.385, "b": 12.792, "c": 8.232, "beta": 107.4}, "sites": [["Rb", "2a", 0, 0, 0], ["Rb", "4g", 0, 0.3335, 0], ["Pa", "2d", 0, 0.5, 0.5], ["U", "4h", 0, 0.1667, 0.5], ["As", "4i", 0.2251, 0, 0.68], ["As", "8j", 0.2274, 0.3326, 0.68]], "relaxed_in": "r²SCAN+rVV10", "starting_structure": "a calculated one from the Alexandria database"}, "values": {"band_gap_eV": 1.13, "gap_type": "indirect", "valence_top_at": "zone-boundary point k = (0.5, 0.5, −0.5)", "conduction_bottom_at": "zone-boundary point k = (0, 0, 0.5)", "least_direct_gap_eV": 1.42, "least_direct_gap_at": "zone-boundary point k = (0, 0, 0.5)", "band_gap_with_spin_orbit_eV": null}, "ground_state": {"method": "r²SCAN+rVV10", "program": "dft", "energy_above_hull_meV_per_atom": 32, "band_gap_eV": 0.87, "band_gap_with_spin_orbit_eV": 0.76, "magnetic_order": "antiferromagnetic"}, "notes_on_the_results": {"notes": ["HSE06 with spin–orbit coupling isn't set up here for magnets. The change that the coupling makes in r²SCAN+rVV10 would leave a gap of 1.02 eV, but what it does to this partly filled shell there needn't hold in HSE06."]}, "run_times": {"this_property": ["HSE06 single point with band energies, 2 runs (12 atoms, 3×3×3 k-mesh, bands at 11 k-points, spin-polarised): 12 to 13 min each on 16 vCPUs (Intel Xeon).", "PBEsol+U single point, 2 runs (12 atoms, 8 k-points, spin-polarised): 48 to 57 s each on 4 vCPUs (Intel Xeon).", "PBEsol+U search for the lowest filling of the orbitals (12 atoms, 8 k-points, spin-polarised, light settings): 58 s on 4 vCPUs (Intel Xeon).", "Together these used 6.6 vCPU-hours."]}}